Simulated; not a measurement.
{"material": "amorphous SiO₂/largely crystalline HfO₂ with an oxide layer of 50% Ga and 50% Lu", "family": "dipole layers between amorphous silica and largely crystalline hafnia", "design": {"dopant": "Ga", "codopant": "Lu", "share": 50}, "added_cations_1e14_per_cm2": {"Ga": 3.63, "Lu": 3.63}, "method": "Learned potentials made this structure. NEP89 quenched the two films, and PET-MAD relaxed them, and then, with every mass set to 25 u, melted the middle of the stack at 5000 K, held it at 3200 K for 4.5 ps, cooled it to 1400 K in 9 ps and then to 100 K, and relaxed it. r²SCAN at 500 eV (PAW, Γ point, dipole correction) then relaxed it for up to 12 steps, towards 0.12 eV/Å. Atoms tagged 0 stayed where the potentials put them, and those tagged 2 moved as one body. The undoped stacks' and crystalline oxides' values were calculated beforehand in the DFT code, with the same PAW files. A threshold shift is the vacuum step of a blank, which is the same stack with a layer of HfO₂, less this stack's.", "check_against_measurements": "This method missed its check: for six elements, differences between mean shifts were 0.32 V off, where 0.25 was allowed and predicting no change gives 0.44. That supports a large change's direction, and not its size. The other quantities are unchecked. No measured shift was compared for Ga. No measured shift was compared for Lu.", "limits": "There is no silicon channel, gate metal or fixed charge, and the layer was put at the interface by hand. The potentials have no explicit long-range electrostatics. PET-MAD's energies favour large dipoles more than r²SCAN's do, so it probably exaggerates differences between layers. The slab's free faces can set its gap. The melt's height is fixed by an assumed volume for each oxide, which the added thickness mostly repeats.", "note": "This is one small glass. Its step scatters from glass to glass by 0.6 to 1.2 V, depending on the layer, so only the mean of many is a prediction. A state's shares are as the DFT code divides it among the atoms, and another division would give other shares.", "zero_of_the_shifts": "The blank only adds HfO₂ to HfO₂, which should shift nothing, yet its vacuum step lies 0.26 ± 0.05 V from that of the stack with no layer, for an unknown cause. So the zero of these shifts is unsure by about that much, and those from the blank were mostly more negative than the measured ones.", "threshold_shift_of_all_cells_V": {"mean": 0.022, "standard_error": 0.071, "cells": 127, "mean_from_the_stack_with_no_layer": 0.288}, "left_out_of_the_mean_because": "the gap was under 0.2 eV", "r2SCAN": {"vacuum_step_hafnia_less_silica_eV": -3.078, "slab_gap_eV": 0.199, "highest_filled_state_shares": {"O": 0.94, "Si": 0.05, "Hf": 0.0, "Lu": 0.0, "Ga": 0.01}, "lowest_empty_state_shares": {"O": 0.41, "Si": 0.0, "Hf": 0.56, "Lu": 0.01, "Ga": 0.01}, "threshold_shift_V": 2.112, "largest_force_left_eV_per_angstrom": 0.1, "dopants": {"Ga": {"effective_coordination_number": 3.87, "oxygen_bond_angstrom": 1.846, "share_of_its_oxygens_on_Si": 0.41, "share_of_its_oxygens_on_Hf": 0.53}, "Lu": {"effective_coordination_number": 5.82, "oxygen_bond_angstrom": 2.286, "share_of_its_oxygens_on_Si": 0.4, "share_of_its_oxygens_on_Hf": 0.75}}, "Si_O_Si_bridges": 40, "oxygens_on_one_Si": 16, "O_O_bonds": 0}, "structure_from_the_learned_potentials": {"cell_angstrom": [10.5, 10.5, 29.0], "elements": "O Si Si Si O O O Si O O O O O O O Si O O Si Si O O Si O O Si O O Si O Si O Si O Si O O O Si O O O O O Si Si O O O Si O O O O Si O O Si O O O O O Si O Si O Si Si Si O O O O Hf O O O Hf Hf O Hf O Hf Hf O O Hf O O O O Hf O O O O Hf Hf O O O Hf O O Hf O O O O Hf O Hf Hf O O Hf Hf Hf O O O O O O O O O Hf O O Hf Hf Hf Hf O O O O Hf O O O O O O O O Lu O O Lu Lu Ga O Ga O O Lu Ga O O Ga O", "tags": "00010101100101010011101101110001011110000001000010010101011110101100010112121211111222221212111212222222112122211212121121221211112122121122211111111111111111111111", "positions_angstrom": [[7.743, 0.365, 5.718], [9.655, 6.299, 8.337], [7.18, 1.645, 6.593], [8.576, 5.704, 11.033], [1.966, 5.513, 5.92], [2.7, 3.886, 9.855], [10.245, 7.582, 7.552], [1.944, 9.056, 10.404], [2.18, 10.423, 11.293], [6.762, 8.245, 5.524], [7.498, 1.3, 8.171], [2.38, 1.008, 13.624], [8.402, 5.485, 7.686], [9.249, 1.377, 12.076], [0.429, 5.288, 8.259], [1.507, 1.007, 14.951], [3.124, 0.401, 6.945], [3.268, 7.054, 7.683], [10.332, 2.907, 16.492], [3.036, 3.599, 11.393], [9.324, 4.297, 10.91], [9.973, 4.476, 5.967], [5.351, 5.81, 11.304], [6.968, 5.458, 11.23], [5.882, 6.712, 7.511], [10.027, 8.129, 12.058], [8.854, 9.238, 12.112], [7.403, 10.388, 10.307], [1.796, 0.036, 7.815], [5.55, 1.588, 6.394], [4.544, 6.226, 8.269], [4.874, 6.33, 9.849], [3.195, 3.532, 8.361], [9.024, 6.661, 9.791], [1.469, 7.558, 14.374], [0.541, 2.161, 17.763], [9.414, 3.676, 13.698], [1.057, 1.199, 8.709], [6.973, 10.341, 8.72], [4.412, 6.795, 5.384], [4.245, 4.676, 7.887], [9.366, 8.758, 5.532], [4.045, 2.17, 8.47], [4.277, 4.639, 11.787], [7.913, 9.271, 6.113], [8.308, 4.665, 6.289], [7.144, 5.593, 5.486], [2.264, 9.379, 8.86], [1.596, 3.556, 12.169], [2.872, 6.86, 6.105], [5.365, 10.351, 8.362], [5.328, 7.001, 12.421], [7.734, 9.245, 7.762], [2.993, 7.993, 10.986], [6.051, 6.814, 5.899], [3.727, 2.112, 11.665], [7.751, 3.126, 6.263], [8.216, 0.158, 11.686], [8.267, 10.312, 15.699], [5.804, 9.072, 14.584], [0.436, 8.351, 13.385], [1.903, 3.441, 7.349], [9.275, 6.636, 12.276], [0.908, 4.65, 6.826], [0.447, 8.454, 10.757], [5.752, 10.447, 13.728], [0.64, 10.018, 6.844], [0.274, 8.526, 6.352], [4.538, 0.976, 7.512], [3.162, 0.735, 12.236], [1.712, 7.989, 5.714], [7.118, 0.425, 12.955], [7.552, 5.188, 15.516], [2.124, 5.78, 21.794], [9.96, 2.32, 19.543], [10.097, 2.285, 21.588], [8.675, 8.927, 17.834], [2.125, 9.281, 21.797], [4.926, 2.064, 19.462], [4.737, 5.853, 19.471], [3.582, 7.556, 19.705], [9.749, 5.668, 19.412], [4.567, 7.01, 15.832], [3.59, 9.28, 23.195], [6.255, 0.537, 22.093], [7.37, 2.288, 21.795], [4.842, 5.786, 21.61], [6.255, 7.535, 22.093], [0.193, 0.064, 14.913], [4.885, 0.534, 23.567], [3.548, 0.404, 19.762], [7.701, 4.037, 23.611], [2.147, 0.57, 18.322], [0.542, 4.062, 19.98], [0.34, 6.376, 18.005], [7.367, 9.286, 21.798], [4.471, 10.178, 12.617], [3.59, 2.279, 23.195], [8.847, 2.285, 23.175], [10.139, 7.535, 23.542], [7.699, 0.538, 23.61], [10.096, 5.784, 21.588], [3.589, 5.78, 23.192], [4.842, 9.285, 21.612], [3.12, 9.174, 17.902], [9.57, 5.43, 14.755], [2.442, 7.529, 23.611], [5.285, 1.172, 14.652], [2.442, 4.03, 23.61], [4.886, 7.531, 23.568], [1.01, 0.53, 22.076], [8.103, 6.008, 18.089], [1.958, 7.452, 18.319], [1.01, 4.03, 22.073], [6.109, 0.426, 19.813], [2.442, 0.53, 23.616], [7.424, 4.245, 17.31], [8.847, 5.784, 23.175], [9.849, 9.045, 16.148], [0.614, 9.584, 17.831], [10.141, 4.032, 23.544], [5.725, 5.388, 17.672], [10.138, 0.535, 23.543], [4.886, 4.034, 23.569], [6.048, 7.438, 19.942], [4.843, 2.287, 21.612], [8.807, 0.657, 19.188], [5.534, 3.981, 19.948], [4.715, 9.249, 19.336], [3.156, 5.733, 18.074], [2.125, 2.279, 21.797], [9.907, 9.349, 19.496], [1.01, 7.531, 22.073], [8.846, 9.284, 23.175], [4.508, 1.995, 16.337], [7.369, 5.785, 21.796], [10.166, 4.495, 16.403], [0.941, 7.868, 19.972], [7.7, 7.534, 23.61], [6.255, 4.036, 22.094], [10.095, 9.285, 21.588], [2.613, 0.69, 16.119], [0.828, 0.613, 19.918], [0.973, 6.033, 14.332], [0.74, 2.426, 15.201], [6.191, 8.512, 17.652], [8.882, 7.576, 19.967], [5.046, 0.176, 17.279], [7.263, 0.224, 17.609], [6.145, 2.507, 17.598], [4.142, 3.812, 15.712], [3.946, 9.05, 15.901], [6.731, 7.289, 15.765], [3.966, 8.141, 12.455], [8.976, 7.416, 15.34], [10.278, 3.34, 12.07], [8.756, 2.421, 16.341], [3.415, 2.291, 18.117], [8.916, 1.399, 14.36], [4.165, 5.38, 16.534], [2.955, 8.157, 13.982], [1.398, 8.121, 15.918], [7.496, 7.62, 18.741], [8.694, 3.756, 18.899]]}, "structure_after_r2SCAN": {"cell_angstrom": [10.5, 10.5, 29.0], "elements": "O Si Si Si O O O Si O O O O O O O Si O O Si Si O O Si O O Si O O Si O Si O Si O Si O O O Si O O O O O Si Si O O O Si O O O O Si O O Si O O O O O Si O Si O Si Si Si O O O O Hf O O O Hf Hf O Hf O Hf Hf O O Hf O O O O Hf O O O O Hf Hf O O O Hf O O Hf O O O O Hf O Hf Hf O O Hf Hf Hf O O O O O O O O O Hf O O Hf Hf Hf Hf O O O O Hf O O O O O O O O Lu O O Lu Lu Ga O Ga O O Lu Ga O O Ga O", "tags": "00010101100101010011101101110001011110000001000010010101011110101100010112121211111222221212111212222222112122211212121121221211112122121122211111111111111111111111", "positions_angstrom": [[7.743, 0.365, 5.718], [9.655, 6.299, 8.337], [7.18, 1.645, 6.593], [8.598, 5.657, 10.996], [1.966, 5.513, 5.92], [2.72, 3.952, 9.845], [10.245, 7.582, 7.552], [1.925, 9.019, 10.36], [2.17, 10.335, 11.318], [6.762, 8.245, 5.524], [7.498, 1.3, 8.171], [2.502, 1.045, 13.527], [8.402, 5.485, 7.686], [9.331, 1.343, 11.954], [0.429, 5.288, 8.259], [1.578, 1.105, 14.811], [3.124, 0.401, 6.945], [3.268, 7.054, 7.683], [10.39, 2.987, 16.311], [3.08, 3.586, 11.348], [9.365, 4.275, 10.821], [9.973, 4.476, 5.967], [5.389, 5.775, 11.288], [7.005, 5.412, 11.244], [5.882, 6.712, 7.511], [10.034, 8.103, 12.028], [8.85, 9.197, 12.092], [7.394, 10.34, 10.295], [1.796, 0.036, 7.815], [5.55, 1.588, 6.394], [4.544, 6.226, 8.269], [4.909, 6.317, 9.849], [3.195, 3.532, 8.361], [9.022, 6.664, 9.798], [1.54, 7.565, 14.27], [0.601, 2.258, 17.592], [9.473, 3.667, 13.543], [1.057, 1.199, 8.709], [6.973, 10.341, 8.72], [4.412, 6.795, 5.384], [4.245, 4.676, 7.887], [9.366, 8.758, 5.532], [4.045, 2.17, 8.47], [4.33, 4.603, 11.788], [7.913, 9.271, 6.113], [8.308, 4.665, 6.289], [7.144, 5.593, 5.486], [2.264, 9.379, 8.86], [1.649, 3.51, 12.145], [2.872, 6.86, 6.105], [5.365, 10.351, 8.362], [5.368, 6.991, 12.387], [7.734, 9.245, 7.762], [2.954, 7.914, 10.923], [6.051, 6.814, 5.899], [3.769, 2.086, 11.521], [7.751, 3.126, 6.263], [8.281, 0.132, 11.601], [8.327, 10.334, 15.517], [5.854, 9.118, 14.438], [0.437, 8.366, 13.362], [1.903, 3.441, 7.349], [9.31, 6.578, 12.283], [0.908, 4.65, 6.826], [0.436, 8.399, 10.729], [5.798, 10.485, 13.576], [0.64, 10.018, 6.844], [0.274, 8.526, 6.352], [4.538, 0.976, 7.512], [3.204, 0.722, 12.107], [1.712, 7.989, 5.714], [7.184, 0.465, 12.856], [7.583, 5.253, 15.282], [2.183, 5.844, 21.599], [10.005, 2.377, 19.35], [10.156, 2.348, 21.392], [8.761, 8.97, 17.647], [2.184, 9.344, 21.602], [5.016, 2.126, 19.256], [4.829, 5.907, 19.27], [3.677, 7.614, 19.498], [9.807, 5.714, 19.217], [4.61, 7.09, 15.736], [3.65, 9.343, 22.999], [6.314, 0.6, 21.897], [7.43, 2.351, 21.6], [4.902, 5.849, 21.415], [6.314, 7.598, 21.898], [0.262, 0.168, 14.779], [4.945, 0.597, 23.372], [3.626, 0.472, 19.58], [7.76, 4.1, 23.416], [2.217, 0.644, 18.15], [0.598, 4.118, 19.799], [0.431, 6.408, 17.841], [7.427, 9.349, 21.602], [4.541, 10.182, 12.469], [3.65, 2.342, 22.999], [8.907, 2.348, 22.98], [10.199, 7.598, 23.347], [7.758, 0.601, 23.415], [10.155, 5.847, 21.392], [3.649, 5.843, 22.997], [4.902, 9.348, 21.416], [3.18, 9.247, 17.731], [9.592, 5.473, 14.503], [2.502, 7.592, 23.415], [5.33, 1.202, 14.503], [2.502, 4.093, 23.415], [4.945, 7.594, 23.372], [1.07, 0.593, 21.88], [8.172, 6.062, 17.885], [2.047, 7.496, 18.128], [1.07, 4.093, 21.877], [6.187, 0.488, 19.638], [2.501, 0.593, 23.42], [7.527, 4.303, 17.081], [8.907, 5.847, 22.98], [9.921, 9.094, 15.954], [0.669, 9.687, 17.631], [10.2, 4.095, 23.348], [5.802, 5.408, 17.48], [10.197, 0.598, 23.348], [4.945, 4.097, 23.373], [6.137, 7.483, 19.748], [4.903, 2.35, 21.416], [8.872, 0.707, 19.007], [5.634, 4.04, 19.771], [4.789, 9.324, 19.128], [3.228, 5.768, 17.903], [2.184, 2.342, 21.601], [9.988, 9.407, 19.297], [1.069, 7.594, 21.877], [8.906, 9.347, 22.98], [4.567, 2.066, 16.168], [7.429, 5.848, 21.6], [10.102, 4.562, 16.227], [1.034, 7.957, 19.772], [7.76, 7.598, 23.414], [6.314, 4.099, 21.898], [10.155, 9.348, 21.392], [2.666, 0.762, 15.989], [0.892, 0.681, 19.74], [1.042, 6.043, 14.229], [0.866, 2.546, 15.063], [6.278, 8.598, 17.487], [8.96, 7.627, 19.776], [5.11, 0.256, 17.14], [7.338, 0.286, 17.416], [6.232, 2.566, 17.397], [4.231, 3.867, 15.524], [3.965, 9.117, 15.718], [6.784, 7.364, 15.551], [4.014, 8.142, 12.306], [9.025, 7.46, 15.194], [10.351, 3.254, 11.899], [8.828, 2.436, 16.175], [3.486, 2.369, 17.95], [8.945, 1.438, 14.189], [4.232, 5.426, 16.36], [3.004, 8.18, 13.847], [1.497, 8.148, 15.809], [7.58, 7.675, 18.541], [8.748, 3.807, 18.713]]}, "run_times": ["melt and quench of 2 cells with the learned potential PET-MAD, 64 runs (164 atoms): 2,019 to 6,539 s each on 4 vCPUs (AMD EPYC, Intel Xeon).", "r²SCAN relaxation, 128 runs (164 atoms): 152 to 1,283 s each on 16 vCPUs (AMD EPYC, Intel Xeon).", "HSE06 single point, 3 runs (164 atoms): 629 to 732 s each on 16 vCPUs (AMD EPYC)."]}